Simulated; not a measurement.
{"formula": "Mg4TiN4", "space_group": "P-1", "property": "spin–orbit splittings at the band edges", "method": {"name": "r²SCAN with spin–orbit coupling", "program": "dft", "known_error": "In our tests on 11 semiconductors with no atom heavier than tellurium, r²SCAN's split-off energies were typically 5% under the measured ones (in Carrier and Wei, arXiv:cond-mat/0403409), while its gaps are usually too narrow, and its spin splittings have had only one test against measurement (Sakano et al., arXiv:1205.3005)."}, "notes": ["The bands, and so the gap, were made self-consistent with spin–orbit coupling, with no atom moved.", "The crystal has an inversion, which with time reversal keeps every level twofold, so no band's spins are split.", "Coordinates of k are in the reciprocal axes of the conventional cell.", "The remaining notes are on the crystal's structure and ground state.", "The gap in r²SCAN is typically 20 to 30% too narrow, by our tests."], "structure": {"cell": {"a": 5.425, "b": 5.443, "c": 8.218, "alpha": 70.68, "beta": 83.6, "gamma": 68.86}, "sites": [["Mg", "2i", 0.2269, 0.3235, 0.2957], ["Mg", "2i", 0.2366, 0.5549, 0.9258], ["Mg", "2i", 0.2421, 0.9793, 0.0867], ["Mg", "2i", 0.2548, 0.74, 0.5028], ["Ti", "2i", 0.2221, 0.1072, 0.7302], ["N", "2i", 0.0063, 0.9148, 0.696], ["N", "2i", 0.0101, 0.309, 0.8792], ["N", "2i", 0.3404, 0.3196, 0.5268], ["N", "2i", 0.4929, 0.8088, 0.8915]], "relaxed_in": "r²SCAN", "starting_structure": "a calculated one from the Materials Project"}, "values": {"r²SCAN_gap_without_the_coupling_eV": 2.23, "r²SCAN_gap_with_the_coupling_eV": 2.23, "valence_top_at": "zone-boundary point k = (0.5, 0, −0.5)", "conduction_bottom_at": "Γ", "valence_spin_splitting_meV": 0, "valence_spin_splitting_coefficient_α_eV_Å": 0, "conduction_spin_splitting_meV": 0, "conduction_spin_splitting_coefficient_α_eV_Å": 0}, "ground_state": {"method": "r²SCAN", "program": "dft", "energy_above_hull_meV_per_atom": 34, "magnetic_order": "none"}, "notes_on_the_results": {"notes": ["Without the coupling, neither edge is a threefold level that lies clear of the other bands, so no split-off energy is given."]}, "run_times": {"this_property": ["r²SCAN+SOC single point with band energies (18 atoms, 60 k-points, with a search for the band edges): 6.8 min on 16 vCPUs (Intel Xeon)."]}}